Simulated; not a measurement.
{"formula": "LaCo6Zn6", "space_group": "Immm", "property": "magnetic moments under pressure", "method": {"name": "r²SCAN, from cells of slightly less and more volume with the shape and atoms relaxed, at 0 K", "program": "dft", "known_error": "In our tests of r²SCAN on three strongly magnetic metals, the net moment's fall with pressure was within 12% of the measured one in two of them, but three times too small in YFe₂, and in 29 crystals whose d ln m/d ln V was 1 or more, another meta-GGA found no magnetic order in half, and typically differed by a factor of two in the rest."}, "notes": ["The remaining notes are on the crystal's structure and ground state.", "r²SCAN puts the magnetic metals Cr, Fe and Co too low in energy beside many of their compounds, so one that has been made can seem unstable, most of all where that element is among its competing phases.", "r²SCAN can give a metal moments that are too large, or that the real one lacks, and can choose the wrong order."], "values": {"log_moment_slope_with_log_volume": 0.76, "hydrostatic_bulk_modulus_GPa": 117}, "structure": {"cell": {"a": 4.881, "b": 8.675, "c": 8.584}, "sites": [["La", "2a", 0, 0, 0], ["Co", "4h", 0, 0.2579, 0.5], ["Co", "8k", 0.25, 0.25, 0.25], ["Zn", "4g", 0, 0.3421, 0], ["Zn", "4i", 0, 0, 0.3536], ["Zn", "4j", 0.5, 0, 0.2166]], "relaxed_in": "r²SCAN", "starting_structure": "a guess, made by putting other elements into a known structure and scaling its cell"}, "ground_state": {"method": "r²SCAN", "program": "dft", "energy_above_hull_meV_per_atom": 66, "magnetic_order": "ferromagnetic"}, "notes_on_the_results": {"notes": ["With 2% less and more volume (steps of 0.02 in ln V), and the shape and atoms relaxed, in the same magnetic order, the pressure changes by +2.47 and −2.23 GPa, which is a bulk modulus of 117 GPa. Each 1% of volume changes a by 0.30%, b by 0.39% and c by 0.31%.", "The integral of the spin density's size, which is 0.89 μB per atom, changes by −1.53% when squeezed and by +1.51% when stretched, so d ln m/d ln V is 0.76. The net moment changes by −0.120 and +0.122 μB per formula unit."]}, "run_times": {"this_property": ["r²SCAN relaxation in a fixed cell, 6 runs (13 atoms, 500 k-points, spin-polarised): from 42 s (2 steps) to 97 s (4 steps) on 16 vCPUs, summing to 7.7 min."]}}